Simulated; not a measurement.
{"formula": "Rb2CuBr3Cl", "space_group": "Immm", "property": "plasma frequency and Fermi velocity", "method": {"name": "r²SCAN+U+rVV10 (U = 3 eV on Cu)", "program": "The DFT code and BoltzTraP2 26.3.1", "known_error": "In our tests on 28 metals, its plasma frequencies missed the measured ones by 13% in the median and were mostly too high, most of all in the magnets Fe and FeSn, at 1.7 and 2.6 times the measured."}, "notes": ["BoltzTraP2 interpolated the bands from 454 irreducible k-points. The sums over the Fermi surface are at 300 K, without spin–orbit coupling. The plasma frequency is Drude's, unscreened. All electrons are taken to have one mean free path λ, which isn't calculated. Correlations that make electrons heavier are left out.", "These figures depend on the U, and this method can leave a real Mott insulator metallic.", "These are the figures of the magnetic order that is given, and can change much with that order.", "The remaining notes are on the crystal's structure and ground state.", "r²SCAN+U+rVV10 can choose the wrong magnetic order, or give one to a crystal that really has none."], "caution": "Some of these results are doubtful; see the notes after them.", "values": {"plasma_frequency_eV": 1.59, "rms_fermi_velocity_1e5_m_per_s": 4.45, "resistivity_times_mean_free_path_1e-16_ohm_m2": 91.8, "lowest_plasma_frequency_eV": 0.36, "highest_plasma_frequency_eV": 1.99, "resistivity_times_mean_free_path_along_best_axis_1e-16_ohm_m2": 60.4, "resistivity_times_mean_free_path_along_worst_axis_1e-16_ohm_m2": null, "spin_polarisation_of_current_percent": -90}, "structure": {"cell": {"a": 4.997, "b": 5.139, "c": 16.402}, "sites": [["Rb", "4i", 0, 0, 0.3622], ["Cu", "2a", 0, 0, 0], ["Br", "2d", 0.5, 0, 0.5], ["Br", "4i", 0, 0, 0.154], ["Cl", "2b", 0, 0.5, 0.5]], "relaxed_in": "r²SCAN+U+rVV10 (U = 3 eV on Cu)", "starting_structure": "a calculated one from the Alexandria database"}, "ground_state": {"method": "r²SCAN+U+rVV10", "program": "dft", "energy_above_hull_meV_per_atom": 31, "magnetic_order": "ferromagnetic", "kind_of_order_is_decided_in_this_method": false}, "notes_on_the_results": {"notes": ["The plasma frequency is 1.99 eV along b, 1.86 along a and 0.36 along c, with a root mean square of 1.59.", "The resistivity times λ is 60.4 × 10⁻¹⁶ Ω m² along b, 64.6 along a and 1500 along c, with a harmonic mean of 91.8. A product of over 999 isn't given as a value, since it is only rough, and the k-mesh's noise can make it far too low.", "The mean plasma frequency is 0.36 eV for the majority spin and 1.55 eV for the minority spin, which add in squares. In these sums the two spins have 0.03 and 0.11 states per eV and atom, with root-mean-square velocities of 2.11 and 4.94 × 10⁵ m/s. With one relaxation time, the current's spin polarisation is 90%, in favour of the minority spin.", "The remaining notes are on the crystal's structure and ground state.", "The magnetic order is undecided, since the lowest states are too close to rank with confidence.", "The crystal comes out as a metal with its U, which suits insulators: a U favours moments, and an order of charges or orbitals that would open a gap can be missed."]}, "run_times": {"this_property": ["r²SCAN+U+rVV10 single point with band energies, 5 runs (7 atoms, 400 k-points, spin-polarised): from 14 s (bands at 73 k-points) to 33 s (bands at 166 k-points) on 16 vCPUs (Intel Xeon), summing to 2.1 min.", "BoltzTraP2, band interpolation and Boltzmann transport, 3 runs (7 atoms, 3 bands): from 4 s (73 irreducible k-points) to 4 s (454 irreducible k-points) on 4 vCPUs (AMD EPYC), summing to 12 s.", "Together these used 35 vCPU-minutes."]}}